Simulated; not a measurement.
{"material": "amorphous SiO₂/largely crystalline HfO₂ with an oxide layer of 75% Pm and 25% Lu", "family": "dipole layers between amorphous silica and largely crystalline hafnia", "design": {"dopant": "Pm", "codopant": "Lu", "share": 25}, "added_cations_1e14_per_cm2": {"Lu": 1.81, "Pm": 5.44}, "method": "Learned potentials made this structure. NEP89 quenched the two films, and PET-MAD relaxed them, and then, with every mass set to 25 u, melted the middle of the stack at 5000 K, held it at 3200 K for 4.5 ps, cooled it to 1400 K in 9 ps and then to 100 K, and relaxed it. r²SCAN in our DFT code at 500 eV (PAW, Γ point, dipole correction) then relaxed it for up to 12 steps, towards 0.12 eV/Å. Atoms tagged 0 stayed where the potentials put them, and those tagged 2 moved as one body. The undoped stacks' and crystalline oxides' values were calculated beforehand in our DFT code, with the same PAW files. A threshold shift is the vacuum step of a blank, which is the same stack with a layer of HfO₂, less this stack's. The learned potential is poor for open 4f shells, so it melted La in place of Pm, and only the DFT relaxation tells the two apart. There Pm is trivalent, with its 4f electrons held in the core, so their levels are left out of the gap.", "check_against_measurements": "This method missed its check: for six elements, differences between mean shifts were 0.32 V off, where 0.25 was allowed and predicting no change gives 0.44. That supports a large change's direction, and not its size. The other quantities are unchecked. No measured shift was compared for Lu. No measured shift was compared for Pm.", "limits": "There is no silicon channel, gate metal or fixed charge, and the layer was put at the interface by hand. The potentials have no explicit long-range electrostatics. PET-MAD's energies favour large dipoles more than r²SCAN's do, so it probably exaggerates differences between layers. The slab's free faces can set its gap. The melt's height is fixed by an assumed volume for each oxide, which the added thickness mostly repeats.", "note": "This is one small glass. Its step scatters from glass to glass by 0.6 to 1.2 V, depending on the layer, so only the mean of many is a prediction. A state's shares are as our DFT code divides it among the atoms, and another division would give other shares.", "caution": "Some of these results are doubtful; see the notes after them.", "zero_of_the_shifts": "The blank only adds HfO₂ to HfO₂, which should shift nothing, yet its vacuum step lies 0.26 ± 0.05 V from that of the stack with no layer, for an unknown cause. So the zero of these shifts is unsure by about that much, and those from the blank were mostly more negative than the measured ones.", "threshold_shift_of_all_cells_V": {"mean": -0.465, "standard_error": 0.071, "cells": 128, "mean_from_the_stack_with_no_layer": -0.201}, "r2SCAN": {"vacuum_step_hafnia_less_silica_eV": -0.685, "slab_gap_eV": 3.797, "highest_filled_state_shares": {"Si": 0.0, "O": 0.94, "Hf": 0.04, "Pm": 0.01, "Lu": 0.01}, "lowest_empty_state_shares": {"Si": 0.08, "O": 0.52, "Hf": 0.0, "Pm": 0.4, "Lu": 0.0}, "threshold_shift_V": -0.708, "largest_force_left_eV_per_angstrom": 0.107, "dopants": {"Lu": {"effective_coordination_number": 5.42, "oxygen_bond_angstrom": 2.246, "share_of_its_oxygens_on_Si": 0.09, "share_of_its_oxygens_on_Hf": 0.91}, "Pm": {"effective_coordination_number": 4.67, "oxygen_bond_angstrom": 2.318, "share_of_its_oxygens_on_Si": 0.46, "share_of_its_oxygens_on_Hf": 0.58}}, "Si_O_Si_bridges": 42, "oxygens_on_one_Si": 12, "O_O_bonds": 0}, "structure_from_the_learned_potentials": {"cell_angstrom": [10.5, 10.5, 29.0], "elements": "Si O O O O O O O O O Si Si O Si O O O O O Si O O Si Si Si O O Si O O O O O Si Si Si Si O O O Si O Si O O Si O Si O O O O O O O Si Si O O Si O Si Si O O Si O O O O O Si Hf Hf O Hf Hf O O O Hf O Hf O O O O O O O O O O O Hf Hf O O O O O O O O O O O Hf O O O Hf O Hf Hf O Hf O O Hf O Hf Hf O O Hf O O Hf O O Hf Hf O Hf O O O Hf O Hf O O Hf Pm Lu O Pm Pm O O O Lu O O O O O Pm O O Pm Pm O", "tags": "01001000000011111010000110011010001111010101011010101011001001100001111011121212221222222221112211222112122112121211121212221112211121211112122111111111111111111111", "positions_angstrom": [[1.001, 0.464, 6.187], [0.775, 9.384, 10.094], [0.733, 9.462, 5.561], [10.414, 1.648, 5.846], [4.34, 9.597, 9.886], [9.079, 9.995, 8.525], [3.467, 5.588, 7.4], [7.79, 6.24, 5.199], [2.524, 7.428, 5.574], [0.857, 7.606, 7.512], [3.625, 1.691, 6.651], [9.263, 5.832, 5.782], [9.377, 2.664, 11.946], [4.756, 8.069, 13.587], [6.525, 2.813, 12.095], [9.972, 5.284, 11.875], [7.993, 6.771, 11.219], [1.061, 4.887, 7.749], [4.883, 1.613, 10.284], [0.24, 6.236, 8.142], [2.949, 3.075, 7.138], [9.174, 3.035, 7.879], [0.988, 7.881, 5.91], [9.112, 5.769, 10.597], [2.626, 4.026, 11.132], [4.939, 6.402, 5.251], [7.831, 2.153, 5.821], [0.248, 1.911, 11.469], [10.332, 6.411, 9.69], [4.55, 7.909, 7.332], [1.084, 4.993, 16.597], [6.599, 3.22, 7.879], [0.977, 0.293, 7.793], [2.572, 4.368, 8.012], [7.913, 2.032, 11.577], [0.081, 10.445, 9.106], [0.808, 5.985, 12.518], [7.415, 9.06, 10.393], [10.41, 6.859, 5.19], [5.821, 7.867, 12.248], [3.802, 6.824, 6.366], [7.775, 2.211, 9.972], [9.294, 2.764, 6.255], [8.247, 4.719, 9.718], [5.089, 1.95, 5.983], [6.682, 7.702, 10.91], [2.886, 4.16, 9.557], [7.906, 3.385, 8.856], [1.476, 2.973, 11.461], [3.947, 0.714, 7.884], [0.818, 9.52, 14.747], [9.305, 6.053, 7.406], [10.474, 1.331, 9.98], [6.349, 5.993, 7.361], [2.173, 5.481, 11.699], [0.094, 5.546, 15.448], [7.565, 9.588, 8.855], [6.233, 4.165, 5.424], [7.921, 0.581, 12.283], [6.339, 5.727, 5.755], [6.504, 0.295, 8.629], [4.925, 0.398, 9.159], [4.997, 2.184, 11.789], [2.498, 0.951, 5.74], [7.126, 8.416, 7.836], [6.422, 2.822, 6.292], [9.533, 4.225, 5.53], [0.802, 7.568, 12.323], [5.758, 7.111, 9.685], [4.038, 3.571, 11.814], [4.62, 1.318, 13.066], [5.906, 7.376, 8.066], [2.136, 2.598, 19.746], [8.854, 8.868, 19.598], [5.231, 6.783, 18.08], [8.802, 7.029, 23.382], [5.584, 3.208, 19.609], [1.799, 8.283, 21.797], [5.521, 9.329, 18.02], [1.802, 0.308, 21.992], [3.551, 9.695, 22.281], [5.301, 8.283, 21.799], [5.065, 2.324, 16.454], [0.054, 5.879, 23.805], [3.551, 3.072, 23.752], [8.802, 5.556, 21.996], [0.051, 8.319, 23.754], [5.3, 3.032, 21.796], [7.047, 3.071, 23.752], [7.051, 8.321, 23.757], [3.553, 0.632, 23.806], [5.822, 3.887, 17.684], [3.714, 3.991, 20.062], [8.404, 8.816, 17.556], [3.552, 4.444, 22.281], [0.051, 9.694, 22.284], [3.868, 0.711, 16.109], [8.827, 0.449, 18.928], [0.052, 3.07, 23.75], [7.05, 0.632, 23.81], [1.802, 3.034, 21.796], [4.17, 6.622, 13.921], [2.38, 3.155, 17.837], [3.552, 5.881, 23.808], [3.535, 8.819, 19.817], [8.8, 8.283, 21.799], [5.303, 0.307, 21.992], [7.617, 4.329, 16.414], [6.552, 3.039, 15.167], [5.3, 5.558, 21.992], [6.767, 0.943, 16.517], [7.051, 9.694, 22.286], [7.409, 7.19, 19.832], [1.803, 7.028, 23.379], [6.862, 0.372, 18.412], [2.979, 0.939, 19.747], [10.196, 8.939, 16.276], [8.8, 0.307, 21.996], [8.063, 5.921, 17.583], [5.302, 1.779, 23.379], [0.774, 1.798, 15.742], [8.801, 1.779, 23.381], [5.301, 7.029, 23.382], [7.05, 5.882, 23.806], [5.045, 1.548, 18.414], [5.485, 8.032, 19.618], [6.912, 9.582, 20.153], [0.052, 0.631, 23.806], [1.802, 1.78, 23.379], [10.164, 4.295, 20.142], [10.133, 7.066, 15.743], [0.448, 3.06, 17.095], [7.05, 4.444, 22.281], [8.866, 3.319, 17.896], [0.052, 4.444, 22.28], [9.428, 4.408, 15.476], [0.383, 2.015, 18.939], [7.17, 4.405, 20.156], [8.71, 5.689, 19.432], [1.804, 5.558, 21.989], [9.031, 2.408, 19.702], [3.547, 8.322, 23.751], [8.8, 3.033, 21.797], [1.542, 8.07, 19.535], [6.712, 0.242, 14.363], [6.716, 7.531, 16.667], [1.361, 9.062, 17.711], [2.338, 0.74, 14.37], [2.714, 8.463, 10.939], [3.949, 3.698, 15.504], [7.048, 1.849, 19.858], [3.598, 9.066, 13.015], [3.479, 10.305, 18.089], [0.692, 0.751, 12.491], [6.656, 5.789, 15.402], [8.684, 9.472, 14.864], [0.133, 9.527, 20.256], [0.898, 5.488, 14.034], [3.378, 5.318, 17.492], [10.075, 7.192, 19.349], [2.268, 6.37, 19.031], [9.861, 9.375, 12.888], [5.247, 4.643, 13.922], [5.684, 8.647, 14.806]]}, "structure_after_r2SCAN": {"cell_angstrom": [10.5, 10.5, 29.0], "elements": "Si O O O O O O O O O Si Si O Si O O O O O Si O O Si Si Si O O Si O O O O O Si Si Si Si O O O Si O Si O O Si O Si O O O O O O O Si Si O O Si O Si Si O O Si O O O O O Si Hf Hf O Hf Hf O O O Hf O Hf O O O O O O O O O O O Hf Hf O O O O O O O O O O O Hf O O O Hf O Hf Hf O Hf O O Hf O Hf Hf O O Hf O O Hf O O Hf Hf O Hf O O O Hf O Hf O O Hf Pm Lu O Pm Pm O O O Lu O O O O O Pm O O Pm Pm O", "tags": "01001000000011111010000110011010001111010101011010101011001001100001111011121212221222222221112211222112122112121211121212221112211121211112122111111111111111111111", "positions_angstrom": [[1.001, 0.464, 6.187], [0.769, 9.423, 10.1], [0.733, 9.462, 5.561], [10.414, 1.648, 5.846], [4.328, 9.572, 9.868], [9.079, 9.995, 8.525], [3.467, 5.588, 7.4], [7.79, 6.24, 5.199], [2.524, 7.428, 5.574], [0.857, 7.606, 7.512], [3.625, 1.691, 6.651], [9.263, 5.832, 5.782], [9.365, 2.692, 11.93], [4.71, 8.023, 13.499], [6.5, 2.827, 12.042], [9.982, 5.294, 11.852], [7.981, 6.761, 11.211], [1.061, 4.887, 7.749], [4.852, 1.612, 10.254], [0.24, 6.236, 8.142], [2.949, 3.075, 7.138], [9.174, 3.035, 7.879], [0.988, 7.881, 5.91], [9.106, 5.77, 10.589], [2.637, 4.063, 11.105], [4.939, 6.402, 5.251], [7.831, 2.153, 5.821], [0.243, 1.964, 11.433], [10.314, 6.429, 9.676], [4.55, 7.909, 7.332], [1.155, 4.975, 16.451], [6.599, 3.22, 7.879], [0.977, 0.293, 7.793], [2.572, 4.368, 8.012], [7.907, 2.047, 11.561], [0.072, 10.472, 9.104], [0.828, 6.033, 12.428], [7.42, 9.05, 10.385], [10.41, 6.859, 5.19], [5.784, 7.886, 12.181], [3.802, 6.824, 6.366], [7.778, 2.205, 9.956], [9.294, 2.764, 6.255], [8.242, 4.722, 9.709], [5.089, 1.95, 5.983], [6.68, 7.693, 10.883], [2.942, 4.151, 9.538], [7.906, 3.385, 8.856], [1.45, 3.047, 11.404], [3.947, 0.714, 7.884], [0.821, 9.46, 14.541], [9.305, 6.053, 7.406], [10.459, 1.373, 9.946], [6.349, 5.993, 7.361], [2.186, 5.554, 11.576], [0.162, 5.516, 15.307], [7.565, 9.588, 8.855], [6.233, 4.165, 5.424], [7.937, 0.582, 12.226], [6.339, 5.727, 5.755], [6.504, 0.295, 8.629], [4.916, 0.378, 9.156], [4.983, 2.174, 11.755], [2.498, 0.951, 5.74], [7.126, 8.416, 7.836], [6.422, 2.822, 6.292], [9.533, 4.225, 5.53], [0.772, 7.613, 12.221], [5.767, 7.078, 9.669], [4.026, 3.574, 11.82], [4.618, 1.258, 13.001], [5.906, 7.376, 8.066], [2.08, 2.544, 19.477], [8.812, 8.78, 19.341], [5.168, 6.676, 17.828], [8.759, 6.931, 23.105], [5.556, 3.102, 19.35], [1.755, 8.185, 21.521], [5.479, 9.236, 17.758], [1.758, 0.211, 21.715], [3.508, 9.598, 22.004], [5.258, 8.185, 21.523], [5.051, 2.276, 16.189], [0.011, 5.781, 23.528], [3.508, 2.974, 23.476], [8.758, 5.459, 21.719], [0.008, 8.221, 23.477], [5.256, 2.935, 21.519], [7.004, 2.973, 23.475], [7.007, 8.224, 23.48], [3.509, 0.534, 23.529], [5.815, 3.804, 17.434], [3.687, 3.938, 19.756], [8.383, 8.714, 17.294], [3.508, 4.346, 22.004], [0.008, 9.596, 22.007], [3.82, 0.671, 15.889], [8.791, 0.355, 18.641], [0.009, 2.973, 23.474], [7.007, 0.534, 23.534], [1.758, 2.936, 21.519], [4.163, 6.563, 13.795], [2.384, 3.058, 17.568], [3.509, 5.784, 23.532], [3.502, 8.798, 19.6], [8.757, 8.186, 21.523], [5.26, 0.21, 21.715], [7.65, 4.233, 16.16], [6.554, 2.981, 14.925], [5.257, 5.46, 21.716], [6.743, 0.877, 16.26], [7.008, 9.596, 22.009], [7.355, 7.104, 19.549], [1.76, 6.931, 23.103], [6.818, 0.286, 18.155], [2.973, 0.92, 19.521], [10.185, 8.885, 16.071], [8.757, 0.209, 21.72], [8.045, 5.813, 17.346], [5.259, 1.681, 23.103], [0.825, 1.74, 15.481], [8.758, 1.682, 23.104], [5.258, 6.931, 23.105], [7.006, 5.785, 23.529], [5.024, 1.462, 18.141], [5.423, 7.948, 19.354], [6.866, 9.493, 19.876], [0.009, 0.534, 23.53], [1.759, 1.683, 23.102], [10.136, 4.195, 19.866], [10.115, 7.009, 15.561], [0.449, 3.006, 16.813], [7.007, 4.347, 22.004], [8.828, 3.202, 17.619], [0.009, 4.347, 22.004], [9.539, 4.322, 15.318], [0.356, 1.936, 18.643], [7.135, 4.308, 19.886], [8.677, 5.613, 19.196], [1.761, 5.461, 21.713], [8.999, 2.313, 19.42], [3.504, 8.225, 23.474], [8.757, 2.935, 21.521], [1.513, 8.007, 19.284], [6.731, 0.106, 14.208], [6.707, 7.415, 16.465], [1.336, 9.027, 17.461], [2.346, 0.604, 14.212], [2.671, 8.508, 10.931], [3.978, 3.738, 15.314], [7.025, 1.754, 19.598], [3.53, 9.029, 12.96], [3.456, 10.262, 17.859], [0.728, 0.785, 12.409], [6.743, 5.724, 15.122], [8.674, 9.437, 14.63], [0.081, 9.457, 19.987], [1.004, 5.494, 13.917], [3.395, 5.16, 17.363], [10.046, 7.107, 19.104], [2.266, 6.343, 18.784], [9.91, 9.442, 12.756], [5.276, 4.624, 13.792], [5.646, 8.624, 14.691]]}, "notes_on_the_results": {"known_limit": "Where our DFT code holds a lanthanide's 4f shell in the core, it uses pslibrary's PAW files with an added f projector. That projector was set by agreement with VASP, so a repeat in VASP isn't wholly independent. "}, "run_times": ["melt and quench of 2 cells with the learned potential PET-MAD, 64 runs (164 atoms): 3,929 to 6,379 s each on 4 vCPUs (AMD EPYC).", "r²SCAN relaxation in our DFT code, 128 runs (164 atoms): 197 to 1,053 s each on 16 vCPUs (AMD EPYC, Intel Xeon).", "HSE06 single point in our DFT code, 4 runs (164 atoms): 778 to 956 s each on 16 vCPUs (AMD EPYC, Intel Xeon)."]}